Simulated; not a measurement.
{"formula": "Bi4S3", "space_group": "R-3m", "property": "electric field gradients and quadrupole couplings", "method": {"name": "r²SCAN+rVV10", "program": "dft", "known_error": "In our tests on 74 crystals, 83 quadrupole couplings of various elements lay typically 10% from the measured ones, and within 25% four times in five, though small ones can be far off."}, "notes": ["The gradients are for atoms at rest. Vzz is the tensor's principal value of largest size. A coupling is the size of eQVzz/h, for the isotope's tabulated quadrupole moment Q (Stone, IAEA, INDC(NDS)-0833, 2021, and for Bi arXiv:2503.19488). A site's number counts its element's sites in the structure's order. The gradients are calculated with harder PAW data than usual, which can change the gradients at elements other than Bi by about a tenth.", "Spin–orbit coupling is left out, which can move the gradients at and beside Bi. In our tests it moved some heavy elements' by next to nothing, and Bi's in Bi₂Se₃ by over half."], "caution": "Some of these results are doubtful; see the notes after them.", "structure": {"cell": {"a": 4.163, "c": 39.859}, "sites": [["Bi", "6c", 0, 0, 0.1442], ["Bi", "6c", 0, 0, 0.2892], ["S", "3a", 0, 0, 0], ["S", "6c", 0, 0, 0.412]], "relaxed_in": "r²SCAN+rVV10", "starting_structure": "a calculated one from the Open Quantum Materials Database"}, "values": {"sites": {"Bi1": {"Vzz_1e21_V_per_m2": 1.98, "asymmetry": 0.0, "Vzz_axis": "along c", "isotope": "209Bi", "quadrupole_coupling_size_MHz": 20.2, "highest_NQR_line_MHz": 3.37}, "Bi2": {"Vzz_1e21_V_per_m2": -6.7, "asymmetry": 0.0, "Vzz_axis": "along c", "isotope": "209Bi", "quadrupole_coupling_size_MHz": 68.3, "highest_NQR_line_MHz": 11.4}, "S1": {"Vzz_1e21_V_per_m2": 0.76, "asymmetry": 0.0, "isotope": "33S", "quadrupole_coupling_size_MHz": 1.27, "highest_NQR_line_MHz": 0.636}, "S2": {"Vzz_1e21_V_per_m2": -3.38, "asymmetry": 0.0, "isotope": "33S", "quadrupole_coupling_size_MHz": 5.67, "highest_NQR_line_MHz": 2.84}}}, "ground_state": {"method": "r²SCAN+rVV10", "program": "dft", "energy_above_hull_meV_per_atom": 42, "magnetic_order": "none"}, "notes_on_the_results": {"notes": ["At Bi1, a coarser mesh of k-points changes the gradient by 19%.", "By Löwdin's projections, Bi1's p orbital along the axis of Vzz holds 1.03 electrons, and the two across it 1.00 each on average; Bi2's p orbital along the axis of Vzz holds 0.77 electrons, and the two across it 0.74 each on average. These counts move charge from anions to cations, so they compare only between sites with like neighbours, and to about 0.03 electron. In our tests an imbalance of under 0.2 electron followed the gradient poorly.", "At S1 and S2, a coarser mesh of k-points may change the gradient by up to a quarter, or by 0.04 × 10²¹ V/m² where it is small.", "The remaining notes are on the crystal's structure and ground state.", "Learned potentials relaxed some other structures of this formula and put them higher, and DFT didn't calculate them, so one may still be lower.", "Spin–orbit coupling takes the ground state's density of states at the Fermi level from 0.12 to 0.09 per eV per atom."]}, "run_times": {"this_property": ["r²SCAN+rVV10 single point with electric field gradients, 2 runs (7 atoms, 800 eV cutoff): 19 s (1,024 k-points) and 27 s (2,000 k-points) on 16 vCPUs (AMD EPYC).", "r²SCAN+rVV10 single point (7 atoms, 432 k-points): 16 s on 4 vCPUs (AMD EPYC).", "Together these used 13 vCPU-minutes."]}}